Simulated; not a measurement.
{"series": "Grain boundaries in MgO (rock salt): twist on (111)", "what_changes": "the twist angle", "about": "These values are gathered from the members' own records, and the series may have further members that aren't given here. A pair of members is compared in the methods that have both. The methods disagree on it if two put it in opposite orders, each by more than any stated margin, and it's otherwise too close to tell if one is within that margin. Signs are counted likewise. A percentage is null where the mean size is within the margin. Agreement between methods doesn't show that they're right.", "quantities": [{"quantity": "the boundary's energy, in J/m²", "methods_and_checks": ["DFT at 0 K in the DFT code, on the lowest form that a search with potentials found, but for any that was set aside. r²SCAN relaxed it, and HSE06 and PBEsol are single points, scaled to their own bulk volumes. The boundary has the crystal's own composition. The parted faces keep the boundary's repeat, or a small multiple of it, with no larger reconstruction, and may keep part of the boundary. A larger repeat or a further search may find a weaker cut. Too few measurements could be compared to pass or fail our energies of oxides' boundaries. The mean error of r²SCAN was 0.83 J/m² for 2 loosely measured polycrystals, MgO and Al₂O₃ (45% of their size). Two or three ordered boundaries stood for each."], "members": [{"member": "21.8°, Σ21 (111) twist boundary", "r²SCAN": 1.453, "HSE06": 1.42, "PBEsol": 1.351}, {"member": "38.2°, Σ7 (111) twist boundary", "r²SCAN": 1.494, "HSE06": 1.463, "PBEsol": 1.387}, {"member": "60°, Σ3 (111)[1-10] symmetric tilt boundary", "r²SCAN": 0.692, "HSE06": 0.685, "PBEsol": 0.661}], "agreement": {"margin": 0.02, "all methods": {"on_each_member's_sign": {"agree": 3, "disagree": 0}, "on_each_pair's_order": {"agree": 3, "disagree": 0}}, "HSE06 against r²SCAN": {"on_each_member's_sign": {"agree": 3, "disagree": 0}, "on_each_pair's_order": {"agree": 3, "disagree": 0}, "mean_difference": -0.0237, "mean_absolute_difference_as_percent_of_the_mean_size": 2.0, "mean_absolute_difference_in_changes_between_members_as_percent_of_their_mean_size": 3.2}, "PBEsol against r²SCAN": {"on_each_member's_sign": {"agree": 3, "disagree": 0}, "on_each_pair's_order": {"agree": 3, "disagree": 0}, "mean_difference": -0.08, "mean_absolute_difference_as_percent_of_the_mean_size": 6.6, "mean_absolute_difference_in_changes_between_members_as_percent_of_their_mean_size": 9.5}}}, {"quantity": "the work of separation, in J/m²", "methods_and_checks": ["DFT at 0 K in the DFT code, on the lowest form that a search with potentials found, but for any that was set aside. r²SCAN relaxed it, and HSE06 and PBEsol are single points, scaled to their own bulk volumes. The boundary has the crystal's own composition. The parted faces keep the boundary's repeat, or a small multiple of it, with no larger reconstruction, and may keep part of the boundary. A larger repeat or a further search may find a weaker cut. Too few measurements could be compared to pass or fail our energies of oxides' boundaries. The mean error of r²SCAN was 0.83 J/m² for 2 loosely measured polycrystals, MgO and Al₂O₃ (45% of their size). Two or three ordered boundaries stood for each."], "members": [{"member": "21.8°, Σ21 (111) twist boundary", "r²SCAN": 3.35, "HSE06": 3.06, "PBEsol": 3.15}, {"member": "38.2°, Σ7 (111) twist boundary", "r²SCAN": 3.48, "HSE06": 3.2, "PBEsol": 3.28}, {"member": "60°, Σ3 (111)[1-10] symmetric tilt boundary", "r²SCAN": 4.37, "HSE06": 4.07, "PBEsol": 4.09}], "agreement": {"margin": 0.04, "all methods": {"on_each_member's_sign": {"agree": 3, "disagree": 0}, "on_each_pair's_order": {"agree": 3, "disagree": 0}}, "HSE06 against r²SCAN": {"on_each_member's_sign": {"agree": 3, "disagree": 0}, "on_each_pair's_order": {"agree": 3, "disagree": 0}, "mean_difference": -0.29, "mean_absolute_difference_as_percent_of_the_mean_size": 7.8, "mean_absolute_difference_in_changes_between_members_as_percent_of_their_mean_size": 2.0}, "PBEsol against r²SCAN": {"on_each_member's_sign": {"agree": 3, "disagree": 0}, "on_each_pair's_order": {"agree": 3, "disagree": 0}, "mean_difference": -0.227, "mean_absolute_difference_as_percent_of_the_mean_size": 6.1, "mean_absolute_difference_in_changes_between_members_as_percent_of_their_mean_size": 7.8}}}, {"quantity": "the excess volume, in Å³/Å²", "methods_and_checks": ["DFT at 0 K in the DFT code, on the lowest form that a search with potentials found, but for any that was set aside. r²SCAN relaxed it, and HSE06 and PBEsol are single points, scaled to their own bulk volumes. The boundary has the crystal's own composition. The parted faces keep the boundary's repeat, or a small multiple of it, with no larger reconstruction, and may keep part of the boundary. A larger repeat or a further search may find a weaker cut. Too few measurements could be compared to pass or fail our energies of oxides' boundaries. The mean error of r²SCAN was 0.83 J/m² for 2 loosely measured polycrystals, MgO and Al₂O₃ (45% of their size). Two or three ordered boundaries stood for each."], "members": [{"member": "21.8°, Σ21 (111) twist boundary", "r²SCAN": 0.2}, {"member": "38.2°, Σ7 (111) twist boundary", "r²SCAN": 0.2}, {"member": "60°, Σ3 (111)[1-10] symmetric tilt boundary", "r²SCAN": 0.12}]}]}